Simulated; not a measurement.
{"formula": "Ag3TeS3I", "space_group": "R3m", "property": "relaxed structure and formation energy", "method": {"name": "r²SCAN+rVV10", "program": "dft"}, "notes": ["A learned potential took the relaxation's first steps, and DFT finished it. No distortion of lower symmetry was looked for, except any that an order of spins or orbitals brings, so the crystal may be unstable against one.", "The values with spin–orbit coupling rest on a further run, with no atom moved. All the others leave it out.", "The hull is built from a list of measured and predicted phases of these elements, in the same method. Most of those were relaxed by a learned potential and then loosely by DFT, which in a few left the potential's cell as it was.", "In our tests the cohesive energies of 22 transition metals missed by 0.4 eV per atom on average, and a compound carries its elements' errors in proportion.", "Our list of phases has no other structure of this formula, so none was compared.", "r²SCAN+rVV10 puts Cu's and Ag's filled d levels too high, so such a compound's gap is typically 0.6 to 1.1 eV too narrow, and can close."], "structure": {"cell": {"a": 7.988, "c": 11.318}, "sites": [["Ag", "9b", 0.1247, 0.8753, 0], ["Te", "3a", 0, 0, 0.6659], ["S", "9b", 0.149, 0.851, 0.7735], ["I", "3a", 0, 0, 0.3265]], "relaxed_in": "r²SCAN+rVV10", "before_relaxation": {"source": "a calculated one, made by putting other elements into a structure from the Materials Project or the Crystallography Open Database and relaxing it with the learned potential PET-OMat", "space_group": "R3m", "cell": {"a": 8.147, "c": 11.352}, "sites": [["Ag", "9b", 0.1278, 0.8722, 0], ["Te", "3a", 0, 0, 0.6633], ["S", "9b", 0.1499, 0.8501, 0.7682], ["I", "3a", 0, 0, 0.3195]]}}, "values": {"formation_energy_eV_per_atom": -0.11, "energy_above_hull_meV_per_atom": 21, "cohesive_energy_eV_per_atom": 2.95, "band_gap_eV": 1.29, "gap_is_direct": false, "least_direct_gap_eV": 1.36, "density_g_per_cm3": 5.37, "volume_Å3_per_atom": 26.06, "magnetic_order": "none", "formation_energy_with_spin_orbit_eV_per_atom": -0.102, "band_gap_with_spin_orbit_eV": 1.22, "least_direct_gap_with_spin_orbit_eV": 1.22, "dimensions_of_bonding": 3, "is_polar": true, "nearest_neighbours_Å": {"Te–S": 2.39, "Ag–S": 2.56, "Ag–I": 2.89}, "neighbours": {"Ag": "3 S (2 at 2.56 and 1 at 2.59 Å), 1 I at 2.89 Å and 2 Ag at 2.99 Å [AgS₃I, with angles of 81, 101 and 119°]", "Te": "3 S at 2.39 Å [TeS₃ trigonal pyramid]", "S": "1 Te at 2.39 Å and 3 Ag (2 at 2.56 and 1 at 2.59 Å)", "I": "3 Ag at 2.89 Å"}, "lowest_mixture_of_other_formulas": [{"formula": "Ag2TeS3", "space_group": "Cc", "share_of_atoms": 0.75, "formation_energy_eV_per_atom": -0.085, "structure_is_from": "the Materials Project"}, {"formula": "AgI", "space_group": "P6_3mc", "share_of_atoms": 0.25, "formation_energy_eV_per_atom": -0.269, "structure_is_from": "the Materials Project"}], "energy_above_that_mixture_meV_per_atom": 21}, "notes_on_the_results": {"notes": ["Through its 3 S and 1 I, Ag shares corners with 8 Ag (Ag–S/I–Ag 72 to 124°) and 3 Te. Through its 3 S, Te shares corners with 9 Ag.", "The formation energy is relative to fcc Ag, trigonal Te, orthorhombic S₈ and solid I₂.", "No moments survive from a start with parallel spins.", "The band gap is indirect, from a point near k = (0, 0.63, 0.54) to Γ. The least direct gap lies at Γ. Here k is in the reciprocal axes of the conventional cell."], "on_the_method": {"known_error": "On compounds with a large volume per atom in our tests, it missed measured formation enthalpies by 0.06 eV per atom and volumes by 1.7% on average. Its competing phases and elements may have used any of our builds. Put on one zero, their energies agreed within 0.13 meV per atom in nine of ten, but about one magnetic run in fifty ended in another state."}}, "run_times": {"relaxation_and_ground_state": ["r²SCAN+rVV10 single point, 3 runs (8 atoms): from 13 s (32 k-points) to 23 s (200 k-points) on 4 vCPUs (Intel Xeon), summing to 52 s.", "r²SCAN+rVV10 relaxation (8 atoms, 50 k-points, 6 steps): 16 s on 4 vCPUs (Intel Xeon).", "r²SCAN+rVV10 single point with band energies, 3 runs (8 atoms, 50 k-points): from 16 s (bands at 14 k-points) to 20 s (bands at 61 k-points) on 4 vCPUs (Intel Xeon), summing to 52 s.", "r²SCAN+rVV10+SOC single point with band energies (8 atoms, 32 k-points, bands at 10 k-points): 12 s on 16 vCPUs (Intel Xeon).", "Together these used 11 vCPU-minutes."]}}